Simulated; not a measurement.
{"formula": "CaF2", "space_group": "Fm-3m", "property": "point defect", "of": {"defect": "interstitial Ca"}, "method": {"name": "HSE06 supercell at one k-point, with the atoms relaxed from where r²SCAN left them after a search in PBEsol, and corrected for its size, with r²SCAN's changes of energy in a larger supercell of 117 atoms", "program": "VASP 6.6.1, with our DFT code for the band gap and the permittivities, and pydefect 0.10.1 for the correction", "known_error": "This sort of defect wasn't checked systematically, but donors' levels deeper than 0.1 eV were 0.3 eV from measured ones on average, and anion vacancies' 0.5 eV; those tests had no larger supercell and no relaxation in the hybrid."}, "notes": ["Charges from +2 to −2 were calculated, in a supercell of 60 atoms whose images lie 10.2 Å apart. There, at one mean-value k-point, away from Γ, VASP relaxed seven defect structures with PBEsol, and then, with r²SCAN, the best at each charge that the defect held. A relaxation stops, often at its first step in the second functional, once it is predicted to gain under 4 meV more in the first or 8 meV in the second, and that gain is counted. One that runs out of steps may have up to 50 meV left. The size correction (after Kumagai and Oba) uses a static permittivity of 7.2.", "Each charge's spin was chosen in PBEsol, at a k-point that splits degenerate levels, so a higher one may be the true one. Only the nearest neighbours are listed, so longer bonds may be left out.", "The remaining notes are on the crystal's structure and ground state.", "The gap of a halide in r²SCAN is typically 25 to 35% too narrow, by our tests."], "caution": "Some of these results are doubtful; see the notes after them.", "values": {"host_band_gap_eV": 9.45, "stable_charges": [2, 1, 0], "transition_levels": [{"charges": "+2/+1", "above_valence_band_eV": 8.42, "below_conduction_band_eV": 1.03}, {"charges": "+1/0", "above_valence_band_eV": 9.34, "below_conduction_band_eV": 0.11}], "capture_of_a_carrier": {"charge_before": 1, "captures": "hole", "zero_phonon_line_eV": 8.42, "relaxation_energy_eV": 1.2, "mean_phonon_energy_meV": 52, "huang_rhys_factor": 23.1, "classical_barrier_to_nonradiative_capture_eV": 10.8, "emission_peak_if_radiative_eV": 7.21, "emission_width_at_300_K_eV": 0.67}}, "structure": {"cell": {"a": 5.44}, "sites": [["Ca", "4a", 0, 0, 0], ["F", "8c", 0.25, 0.25, 0.25]], "relaxed_in": "r²SCAN", "starting_structure": "a measured one from the Crystallography Open Database"}, "ground_state": {"method": "r²SCAN", "program": "our DFT code", "energy_above_hull_meV_per_atom": 0, "magnetic_order": "none"}, "notes_on_the_results": {"notes": ["VASP then relaxed the perfect cell and three of the defect's structures in HSE06, on the same lattice. The perfect cell's atoms hardly moved. The valence-band top is the perfect cell's highest level, moved by r²SCAN's step from its k-point to the true top, and the gap of 9.4 eV is HSE06's by our DFT code.", "With r²SCAN, VASP also relaxed the states that are stable or nearly so in a larger supercell, of 117 atoms whose images lie 12.8 Å apart, and corrected them likewise. That changed their energies by −0.17 eV at +2, −0.11 eV at +1 and −0.06 eV at 0. HSE06 wasn't run in that cell, and its energies at those charges are given the same changes.", "As the Fermi level rises through the gap, the defect's charge goes from +2 to +1, then 0. (+2/+1) lies 8.42 eV above the valence-band top and 1.03 eV below the conduction-band bottom. (+1/0) lies 9.34 eV above the valence-band top and 0.11 eV below the conduction-band bottom. No negative state was found to be stable in the gap.", "Counting from the valence-band top, the study from r²SCAN's energies, in the same gap, has (+2/+1) at 8.08 eV; (+1/0) at 8.91 eV.", "At a charge of +2, it has 8 F at 2.27 Å. At a charge of +1, with one unpaired electron and 57% of the atoms' spin on one Ca, it has 8 F at 2.33 Å. At a charge of 0, with two unpaired electrons and 43% of the atoms' spin on one Ca, it has 8 F at 2.37 Å and 6 Ca at 2.88 Å.", "The defect's own relaxation in HSE06 gained 0.01 eV at +2, 0.01 eV at +1 and 0.01 eV at 0.", "At a charge of +1 the defect can capture a hole from the valence-band top, which frees 8.42 eV. The atoms then move, by 1.5 amu^½ Å in mass-weighted distance, and give 1.20 eV to phonons, so the emission peaks at 7.21 eV. Of that relaxation, 0.62 eV is the correction for the cell's size, mostly for the ions' polarisation beyond it. The motion and its forces are only those within the cell. By the forces that set off that motion, the phonons' mean energy is 52 meV, and so the Huang–Rhys factor is 23. That makes the band 0.59 eV wide at half its height in the cold, and 0.67 eV at 300 K. The two states' parabolas cross 10.8 eV up, which is the classical barrier to capture without light. Any error in HSE06's gap passes into these energies. Stiff modes rule the phonons' mean energy, so the Huang–Rhys factor is a lower bound. In our one test, HSE06 put the emission of C in GaN 0.6 eV too low.", "HSE06 often makes so wide a gap too narrow, by a few tenths of an eV or, in the widest, by over 2 eV, so levels may lie further from one edge or both than is given, and one just inside the true gap may be missed.", "The remaining notes are on the crystal's structure and ground state.", "Only estimates put some other structures of this formula higher, so one may still be lower. They rest partly on a stored DFT result in our DFT code's r²SCAN+rVV10, shifted by a fit to the scale of our DFT code's r²SCAN, and partly on a structure that a learned potential relaxed, and DFT didn't."]}, "run_times": {"this_property": ["Our DFT code, r²SCAN single point (3 atoms, 6×6×6 k-mesh): 3 s on 4 vCPUs (AMD EPYC).", "Our DFT code, HSE06 single point with band energies (3 atoms, 5×5×5 k-mesh, bands at 3 k-points): 5 s on 16 vCPUs (AMD EPYC).", "Our DFT code, r²SCAN single point with band energies (3 atoms, 432 k-points, bands at 4 k-points): 3 s on 4 vCPUs (AMD EPYC).", "Our DFT code, r²SCAN DFPT Γ-point phonons, permittivity and Born charges with their ground state (3 atoms, 6×6×6 k-mesh, 6×6×6 k-mesh for the density and further k-points of its own for the field's response): 6 s on 4 vCPUs (AMD EPYC).", "pydefect, finite-size charge corrections, 14 runs: 2 to 3 s each on 4 vCPUs, summing to 34 s.", "Its runs, timed or not, include those on the perfect crystal, and the semilocal search for the defect's structures."]}}